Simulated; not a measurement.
{"material": "amorphous Ta₉₅La₅ oxide", "family": "optical oxide films and glasses", "design": {"base": "Ta", "second": "La", "second_percent": 5, "third": null, "third_percent": 0, "fourth": null, "fourth_percent": 0}, "nominal_atomic_percent": {"La": 1.45, "O": 71.01, "Ta": 27.54}, "method": "The learned potential PET-MAD-S 1.6 cooled 6 melts of about 100 atoms (starting temperature 4100 to 4500 K) at 90 to 99 K/ps, with its pressure corrected to DFT's, to 45% of their starting temperature, and then to 300 K in a few ps. r²SCAN+rVV10 then relaxed each glass's atoms and volume at 0 K. Springs kept the hot anions from pairing. So fast a quench leaves more disorder than a real glass has, and the composition may really crystallise or unmix. VASP then calculated the cells in r²SCAN+rVV10 at one k-point, without spin. A cell counts as relaxed if no force is over 0.15 eV/Å. A learned potential proposes how the ions follow a strain or a field, and directions in which it slides are pinned. That can leave one cell's modulus a fifth too high. The moduli are Voigt's averages, an upper bound. Neighbours are counted within 1.32 times the cation's usual distance to its three nearest anions, and their means are over the cations. The mean bond length averages each kind of bond's median. The formation energy is from the elements' crystals and molecules, whose runs had their own cutoff and k-meshes, with no correction. The electrons' responses are plain r²SCAN's. The spectrum is of independent electrons on a finer mesh, with the empty bands raised by HSE06's shift. Tauc's line is fitted where α is 30,000 to 200,000 per cm, and no gap is given where it ends well below the cells' lowest transitions. The index is at 633 nm, from ε∞ in a finite field, with that spectrum's dispersion.", "check_against_measurements": {"summary": "Against measurements on dense films and bulk glasses of oxides and oxynitrides, this method's mean error, and its root-mean-square error in a change, were: density 1% low and 5% (45 cases); Young's modulus 18% low and 21% (29 cases); index 1% high and 3% (34 cases); dielectric constant κ 3% low and 37% (76 cases); Tauc gap 13% low and 23% (31 cases, and 1 with no value). Over amorphous materials of all sorts, they were 1% high and 2% for 50 bond lengths, and 1% high and 13% for 53 coordination numbers. No formation energy or thermal conductivity was compared.", "properties": {"density": {"bar": "met", "least_change_taken_as_resolved": "12%"}, "Young's modulus": {"bar": "missed, with an error in a change of 21% (23% among films), against a bar of 11% and 64% for predicting no change", "least_change_taken_as_resolved": "26%"}, "refractive index": {"bar": "missed, with an error in a change of 4.1% among films, against a bar of 3.5% and 19% for predicting no change", "least_change_taken_as_resolved": "7%"}, "dielectric constant κ": {"bar": "missed, with an error in a change of 37% (45% among films), against a bar of 15% and 90% for predicting no change", "least_change_taken_as_resolved": "57%"}, "Tauc gap": {"bar": "missed, with an error in a change of 23%, against a bar of 9% and 39% for predicting no change", "least_change_taken_as_resolved": "26%"}, "mean bond length": {"bar": "missed, with an error in a change of 2.7% among films, against a bar of 2% and 22% for predicting no change", "least_change_taken_as_resolved": "4%"}, "mean coordination number": {"bar": "missed, with an error in a change of 13% (15% among films), against a bar of 10% and 69% for predicting no change", "least_change_taken_as_resolved": "17%"}}}, "density_g_per_cm3": {"mean": 7.555, "standard_error": 0.16, "cells": 6}, "youngs_modulus_gpa": {"mean": 81.631, "standard_error": 3.486, "cells": 6}, "refractive_index": {"mean": 2.118, "standard_error": 0.026, "cells": 4}, "static_dielectric_constant": {"mean": 20.844, "standard_error": 1.37, "cells": 4}, "tauc_gap_ev": {"mean": 4.609, "standard_error": 0.061, "cells": 4}, "mean_coordination": {"mean": 5.724, "standard_error": 0.071, "cells": 6}, "mean_bond_length_angstrom": {"mean": 1.994, "standard_error": 0.004, "cells": 6}, "formation_energy_ev_per_atom": {"mean": -3.062, "standard_error": 0.003, "cells": 6}, "reuss_lower_bound_on_youngs_modulus_gpa": 55.787, "neighbours": {"La": {"O": {"number": 6.778, "median_distance_angstrom": 2.491}}, "O": {"La": {"number": 0.143, "median_distance_angstrom": 2.491}, "Ta": {"number": 2.195, "median_distance_angstrom": 1.962}}, "Ta": {"O": {"number": 5.667, "median_distance_angstrom": 1.962}}}, "spectrum": {"note": "Near and below the gap it includes the defect states that so fast a quench leaves.", "photon_energy_ev": [3.6, 4.1, 4.6, 5.1, 5.6, 6.1, 6.6, 7.1, 7.6], "epsilon_2": [0.0, 0.0, 0.041, 0.671, 2.597, 4.675, 5.619, 5.647, 5.174]}, "notes_on_the_results": {"remarks": ["HSE06's highest filled and lowest empty levels at Γ, which may be a defect's, lie 4.88, 4.42, 4.67, 4.61 eV apart in the cells. It puts the six levels on each side of the gap 1.05 eV further apart, on average, than r²SCAN does.", "Tauc's line is fitted to the cells' mean r²SCAN spectrum of independent electrons, raised by that much, where α is 30,000 to 200,000 cm⁻¹. α first reaches 10,000 cm⁻¹ at 4.75 eV and 100,000 cm⁻¹ at 5.25 eV.", "The cells' own indices are 2.061, 2.143, 2.176, 2.091, and those cells' mean density is 7.570 g/cm³."]}, "run_times": ["melt and quench on the learned potential PET-MAD-S 1.6 (with VASP's single points, to correct its pressure), 6 runs (97 to 103 atoms): 5,999 to 7,327 s each on 4 vCPUs (AMD EPYC).", "r²SCAN+rVV10 relaxation in VASP, 6 runs (97 to 103 atoms): 592 to 3,291 s each on 16 vCPUs (AMD EPYC, Intel Xeon).", "r²SCAN response to a field in VASP, 4 runs (97 to 103 atoms): 1,518 to 2,676 s each on 16 vCPUs (AMD EPYC, Intel Xeon).", "r²SCAN+rVV10 force constants in VASP, 4 runs (97 to 103 atoms): 674 to 963 s each on 16 vCPUs (AMD EPYC).", "r²SCAN+rVV10 elastic constants in VASP, 6 runs (97 to 103 atoms): 985 to 1,684 s each on 16 vCPUs (AMD EPYC, Intel Xeon).", "HSE06 levels in VASP, 4 runs (97 to 103 atoms): 292 to 484 s each on 16 vCPUs (AMD EPYC).", "r²SCAN optical spectrum in VASP, 4 runs (97 to 103 atoms): 681 to 1,147 s each on 16 vCPUs (AMD EPYC)."]}